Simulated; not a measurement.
{"formula": "Ga2AsP", "space_group": "R3m", "property": "point defect", "of": {"defect": "P vacancy"}, "method": {"name": "HSE06 supercell at one k-point, with the atoms held where r²SCAN left them after a search in PBEsol, and corrected for its size", "program": "VASP 6.6.1, with our DFT code for the band gap and the permittivities, and pydefect 0.10.1 for the correction", "known_error": "Seven anion vacancies' levels were 0.5 eV from measured ones on average."}, "notes": ["Charges from +3 to −3 were calculated, in a supercell of 48 atoms whose images lie 10.4 Å apart. There, at one mean-value k-point, away from Γ, VASP relaxed 21 defect structures with PBEsol, and then, with r²SCAN, the best at each charge that the defect held. A relaxation stops, often at its first step in the second functional, once it is predicted to gain under 4 meV more in the first or 8 meV in the second, and that gain is counted. One that runs out of steps may have up to 50 meV left. The size correction (after Kumagai and Oba) uses a static permittivity of 12.3 to 12.4 by axis.", "The remaining notes are on the crystal's structure and ground state.", "The gap in r²SCAN is typically 20 to 30% too narrow, by our tests."], "caution": "Some of these results are doubtful; see the notes after them.", "values": {"host_band_gap_eV": 1.85, "stable_charges": [1, 0, -1, -3], "further_charges_may_be_stable": true, "transition_levels": [{"charges": "+1/0", "above_valence_band_eV": 0.74, "below_conduction_band_eV": 1.11}, {"charges": "0/-1", "above_valence_band_eV": 0.8, "below_conduction_band_eV": 1.05}, {"charges": "-1/-3", "above_valence_band_eV": 1.17, "below_conduction_band_eV": 0.68}]}, "structure": {"cell": {"a": 3.93, "c": 19.261}, "sites": [["Ga", "3a", 0, 0, 0], ["Ga", "3a", 0, 0, 0.4952], ["As", "3a", 0, 0, 0.6224], ["P", "3a", 0, 0, 0.1226]], "relaxed_in": "r²SCAN", "starting_structure": "a calculated one from the Materials Project"}, "ground_state": {"method": "r²SCAN", "program": "our DFT code", "energy_above_hull_meV_per_atom": 10, "magnetic_order": "none"}, "notes_on_the_results": {"notes": ["VASP then ran HSE06 on five of the defect's structures and on the perfect cell, with the atoms held. Those are the states that were stable in r²SCAN or might become so, and the hybrid hasn't tested any other charge. The valence-band top is the perfect cell's highest level, moved by r²SCAN's step from its k-point to the true top, and the gap of 1.9 eV is HSE06's by our DFT code.", "As the Fermi level rises through the gap, the defect's charge goes from +1 to 0, then −1, then −3. (+1/0) lies 0.74 eV above the valence-band top and 1.11 eV below the conduction-band bottom. (0/−1) lies 0.80 eV above the valence-band top and 1.05 eV below the conduction-band bottom. (−1/−3) lies 1.17 eV above the valence-band top and 0.68 eV below the conduction-band bottom. It takes more than one electron at once, but there the charge −2 lies 0.10 eV higher, so near that a negative U isn't shown.", "Counting from the valence-band top, the study from r²SCAN's energies, in the same gap, has (+1/0) at 0.61 eV; (0/−1) at 0.70 eV; (−1/−3) at 1.06 eV.", "At a charge of +1, its 4 nearest Ga (at first 2.36 to 2.39 Å away) move by up to 0.4 Å outwards and 0.5 Å inwards. At a charge of 0, with one unpaired electron and 49% of the atoms' spin on two Ga, its 4 nearest Ga (at first 2.36 to 2.39 Å away) move by up to 0.3 Å outwards and 0.8 Å inwards. At a charge of −1, one Ga atom nearby moves 1.1 Å towards the site, and then has 3 As at 2.61 to 2.80 Å and 2 Ga at 2.67 Å. At a charge of −3, one Ga atom nearby moves 2.0 Å, into the empty site, and then has 3 Ga at 2.45 Å.", "At a charge of −3 it has in effect become Ga on P's site beside a vacancy of Ga. No barrier to that change was calculated, so a plain vacancy may persist, with other levels. Only the nearest neighbours are listed, so longer bonds may be left out.", "The charge 0 is stable by only 0.03 eV, which is within this method's error, so it may not be stable at all.", "The remaining notes are on the crystal's structure and ground state.", "Another structure of this formula, one from Alexandria in space group I-42d, lies 6 meV per atom below the crystal."]}, "run_times": {"this_property": ["Our DFT code, r²SCAN single point (4 atoms, 108 k-points): 2 s on 4 vCPUs (AMD EPYC 9R45).", "Our DFT code, HSE06 single point with band energies (4 atoms, 196 k-points, bands at 1 k-point): 16 s on 16 vCPUs (AMD EPYC).", "Our DFT code, r²SCAN single point with band energies (4 atoms, 256 k-points, bands at 4 k-points): 5 s on 4 vCPUs (Intel Xeon 6975P-C).", "Our DFT code, r²SCAN DFPT Γ-point phonons, permittivity and Born charges with their ground state (4 atoms, 256 k-points, 864-point k-mesh for the density and further k-points of its own for the field's response): 1.8 min on 4 vCPUs (AMD EPYC).", "pydefect, finite-size charge corrections, 26 runs: 1 to 3 s each on 4 vCPUs, summing to 52 s.", "Its runs, timed or not, include those on the perfect crystal, and the semilocal search for the defect's structures."]}}